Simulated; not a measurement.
{"material": "amorphous Al₅₇Ta₄₃ oxide", "family": "optical oxide films and glasses", "design": {"base": "Al", "second": "Ta", "second_percent": 43, "third": null, "third_percent": 0, "fourth": null, "fourth_percent": 0}, "nominal_atomic_percent": {"Al": 19.45, "O": 65.87, "Ta": 14.68}, "method": "The learned potential PET-MAD-S 1.6 cooled 6 melts of about 100 atoms (starting temperature 3900 to 4500 K) at 87 to 99 K/ps, with its pressure corrected to DFT's, to 45% of their starting temperature, and then to 300 K in a few ps. r²SCAN+rVV10 then relaxed each glass's atoms and volume at 0 K. Springs kept the hot anions from pairing. So fast a quench leaves more disorder than a real glass has, and the composition may really crystallise or unmix. VASP then calculated the cells in r²SCAN+rVV10 at one k-point, without spin. A cell counts as relaxed if no force is over 0.15 eV/Å. A learned potential proposes how the ions follow a strain or a field, and directions in which it slides are pinned. That can leave one cell's modulus a fifth too high. The moduli are Voigt's averages, an upper bound. Neighbours are counted within 1.32 times the cation's usual distance to its three nearest anions, and their means are over the cations. The mean bond length averages each kind of bond's median. The formation energy is from the elements' crystals and molecules, whose runs had their own cutoff and k-meshes, with no correction. The electrons' responses are plain r²SCAN's. The spectrum is of independent electrons on a finer mesh, with the empty bands raised by HSE06's shift. Tauc's line is fitted where α is 30,000 to 200,000 per cm, and no gap is given where it ends well below the cells' lowest transitions. The index is at 633 nm, from ε∞ in a finite field, with that spectrum's dispersion.", "check_against_measurements": {"summary": "Against measurements on dense films and bulk glasses of oxides and oxynitrides, this method's mean error, and its root-mean-square error in a change, were: density 1% low and 5% (45 cases); Young's modulus 18% low and 21% (29 cases); index 1% high and 3% (34 cases); dielectric constant κ 3% low and 37% (76 cases); Tauc gap 13% low and 23% (31 cases, and 1 with no value). Over amorphous materials of all sorts, they were 1% high and 2% for 50 bond lengths, and 1% high and 13% for 53 coordination numbers. No formation energy or thermal conductivity was compared.", "properties": {"density": {"bar": "met", "least_change_taken_as_resolved": "12%"}, "Young's modulus": {"bar": "missed, with an error in a change of 21% (23% among films), against a bar of 11% and 64% for predicting no change", "least_change_taken_as_resolved": "26%"}, "refractive index": {"bar": "missed, with an error in a change of 4.1% among films, against a bar of 3.5% and 19% for predicting no change", "least_change_taken_as_resolved": "7%"}, "dielectric constant κ": {"bar": "missed, with an error in a change of 37% (45% among films), against a bar of 15% and 90% for predicting no change", "least_change_taken_as_resolved": "57%"}, "Tauc gap": {"bar": "missed, with an error in a change of 23%, against a bar of 9% and 39% for predicting no change", "least_change_taken_as_resolved": "26%"}, "mean bond length": {"bar": "missed, with an error in a change of 2.7% among films, against a bar of 2% and 22% for predicting no change", "least_change_taken_as_resolved": "4%"}, "mean coordination number": {"bar": "missed, with an error in a change of 13% (15% among films), against a bar of 10% and 69% for predicting no change", "least_change_taken_as_resolved": "17%"}}}, "density_g_per_cm3": {"mean": 5.803, "standard_error": 0.104, "cells": 6}, "youngs_modulus_gpa": {"mean": 116.296, "standard_error": 5.416, "cells": 6}, "refractive_index": {"mean": 1.913, "standard_error": 0.016, "cells": 4}, "static_dielectric_constant": {"mean": 13.106, "standard_error": 0.368, "cells": 4}, "tauc_gap_ev": {"mean": 4.902, "standard_error": 0.069, "cells": 4}, "mean_coordination": {"mean": 4.98, "standard_error": 0.062, "cells": 6}, "mean_bond_length_angstrom": {"mean": 1.879, "standard_error": 0.005, "cells": 6}, "formation_energy_ev_per_atom": {"mean": -3.111, "standard_error": 0.006, "cells": 6}, "reuss_lower_bound_on_youngs_modulus_gpa": 106.446, "neighbours": {"Al": {"O": {"number": 4.517, "median_distance_angstrom": 1.799}}, "O": {"Al": {"number": 1.33, "median_distance_angstrom": 1.799}, "Ta": {"number": 1.249, "median_distance_angstrom": 1.965}}, "Ta": {"O": {"number": 5.591, "median_distance_angstrom": 1.965}}}, "spectrum": {"note": "Near and below the gap it includes the defect states that so fast a quench leaves.", "photon_energy_ev": [3.9, 4.4, 4.9, 5.4, 5.9, 6.4, 6.9, 7.4, 7.9], "epsilon_2": [0.0, 0.0, 0.015, 0.4, 1.395, 2.58, 3.458, 3.772, 3.668]}, "notes_on_the_results": {"remarks": ["HSE06's highest filled and lowest empty levels at Γ, which may be a defect's, lie 4.91, 4.89, 5.06, 4.91 eV apart in the cells. It puts the six levels on each side of the gap 1.12 eV further apart, on average, than r²SCAN does.", "Tauc's line is fitted to the cells' mean r²SCAN spectrum of independent electrons, raised by that much, where α is 30,000 to 200,000 cm⁻¹. α first reaches 10,000 cm⁻¹ at 5.15 eV and 100,000 cm⁻¹ at 5.70 eV.", "The cells' own indices are 1.958, 1.905, 1.884, 1.906, and those cells' mean density is 5.835 g/cm³."]}, "run_times": ["melt and quench on the learned potential PET-MAD-S 1.6 (with VASP's single points, to correct its pressure), 4 runs (99 to 100 atoms): 6,459 to 7,267 s each on 4 vCPUs (AMD EPYC).", "r²SCAN+rVV10 relaxation in VASP, 6 runs (99 to 100 atoms): 370 to 891 s each on 16 vCPUs (AMD EPYC).", "r²SCAN response to a field in VASP, 4 runs (99 to 100 atoms): 995 to 1,584 s each on 16 vCPUs (AMD EPYC, Intel Xeon).", "r²SCAN+rVV10 force constants in VASP, 4 runs (99 to 100 atoms): 459 to 736 s each on 16 vCPUs (AMD EPYC, Intel Xeon).", "r²SCAN+rVV10 elastic constants in VASP, 6 runs (99 to 100 atoms): 648 to 1,241 s each on 16 vCPUs (AMD EPYC, Intel Xeon).", "HSE06 levels in VASP, 4 runs (99 to 100 atoms): 122 to 240 s each on 16 vCPUs (AMD EPYC).", "r²SCAN optical spectrum in VASP, 4 runs (99 to 100 atoms): 583 to 690 s each on 16 vCPUs (AMD EPYC).", "melt and quench on the learned potential PET-MAD-S 1.6, 2 runs (99 to 100 atoms): 3,694 to 3,704 s each on 4 vCPUs (Intel Xeon)."]}